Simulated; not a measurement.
{"formula": "Zn(BF4)2", "space_group": "C2/c", "property": "electric field gradients and quadrupole couplings", "method": {"name": "r²SCAN+rVV10", "program": "dft", "known_error": "In our tests on 74 crystals, 83 quadrupole couplings of various elements lay typically 10% from the measured ones, and within 25% four times in five, though small ones can be far off."}, "notes": ["The gradients are for atoms at rest. Vzz is the tensor's principal value of largest size. A coupling is the size of eQVzz/h, for the isotope's tabulated quadrupole moment Q (Stone, IAEA, INDC(NDS)-0833, 2021). A site's number counts its element's sites in the structure's order.", "The remaining notes are on the crystal's structure and ground state.", "The gap of a halide in r²SCAN+rVV10 is typically 25 to 35% too narrow, by our tests."], "caution": "Some of these results are doubtful; see the notes after them.", "values": {"sites": {"Zn": {"Vzz_1e21_V_per_m2": 1.54, "asymmetry": 0.89, "isotope": "67Zn", "quadrupole_coupling_size_MHz": 4.55, "highest_NQR_line_MHz": 1.23}, "B": {"Vzz_1e21_V_per_m2": -0.84, "asymmetry": 0.17, "Vzz_axis": "towards a neighbouring F", "isotope": "11B", "quadrupole_coupling_size_MHz": 0.824, "highest_NQR_line_MHz": 0.414}, "F1": {"Vzz_1e21_V_per_m2": 12.9, "asymmetry": 0.45}, "F2": {"Vzz_1e21_V_per_m2": 16.1, "asymmetry": 0.29}, "F3": {"Vzz_1e21_V_per_m2": 13.2, "asymmetry": 0.56}, "F4": {"Vzz_1e21_V_per_m2": 15.1, "asymmetry": 0.07}}}, "structure": {"cell": {"a": 12.189, "b": 6.234, "c": 8.811, "beta": 131.39}, "sites": [["Zn", "4e", 0, -0.0259, 0.25], ["B", "8f", 0.0929, 0.258, 0.537], ["F", "8f", 0.0534, 0.2255, 0.1468], ["F", "8f", 0.096, 0.2344, 0.7019], ["F", "8f", 0.1675, 0.0789, 0.5389], ["F", "8f", 0.1484, 0.4477, 0.5459]], "relaxed_in": "r²SCAN+rVV10", "starting_structure": "a calculated one from the Alexandria database"}, "ground_state": {"method": "r²SCAN+rVV10", "program": "dft", "energy_above_hull_meV_per_atom": 40, "magnetic_order": "none"}, "notes_on_the_results": {"notes": ["By Löwdin's projections, B's p orbital along the axis of Vzz holds 0.53 electrons, and the two across it 0.50 each on average. These counts move charge from anions to cations, so they compare only between sites with like neighbours, and to about 0.03 electron. In our tests an imbalance of under 0.2 electron followed the gradient poorly.", "Where the asymmetry is near 1, Vzz's sign and axis say little.", "The remaining notes are on the crystal's structure and ground state.", "The crystal lies 40 meV per atom above another structure of this formula, one from our own calculations in space group P-3."]}, "run_times": {"this_property": ["r²SCAN+rVV10 single point with electric field gradients (22 atoms, 144 k-points): 10 s on 16 vCPUs (AMD EPYC).", "r²SCAN+rVV10 single point (22 atoms, 144 k-points): 14 s on 16 vCPUs (AMD EPYC).", "Together these used 6.4 vCPU-minutes."]}}